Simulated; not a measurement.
{"formula": "SrCa2Cu6", "space_group": "P6/mmm", "property": "electric field gradients and quadrupole couplings", "method": {"name": "r²SCAN", "program": "dft", "known_error": "In our tests on 74 crystals, 83 quadrupole couplings of various elements lay typically 10% from the measured ones, and within 25% four times in five, though small ones can be far off."}, "notes": ["The gradients are for atoms at rest. Vzz is the tensor's principal value of largest size. A coupling is the size of eQVzz/h, for the isotope's tabulated quadrupole moment Q (Stone, IAEA, INDC(NDS)-0833, 2021)."], "caution": "Some of these results are doubtful; see the notes after them.", "structure": {"cell": {"a": 7.263, "c": 3.981}, "sites": [["Sr", "1a", 0, 0, 0], ["Ca", "2c", "1/3", "2/3", 0], ["Cu", "6k", 0.3362, 0, 0.5]], "relaxed_in": "r²SCAN", "starting_structure": "a calculated one from the Alexandria database"}, "values": {"sites": {"Sr": {"Vzz_1e21_V_per_m2": -2.38, "asymmetry": 0.0, "isotope": "87Sr", "quadrupole_coupling_size_MHz": 17.6, "highest_NQR_line_MHz": 2.93}, "Ca": {"Vzz_1e21_V_per_m2": -1.34, "asymmetry": 0.0, "isotope": "43Ca", "quadrupole_coupling_size_MHz": 1.32, "highest_NQR_line_MHz": 0.284}, "Cu": {"Vzz_1e21_V_per_m2": 3.94, "asymmetry": 0.36, "Vzz_axis": "along c", "isotope": "63Cu", "quadrupole_coupling_size_MHz": 20.9, "highest_NQR_line_MHz": 10.7}}}, "ground_state": {"method": "r²SCAN", "program": "dft", "energy_above_hull_meV_per_atom": 56, "magnetic_order": "none"}, "notes_on_the_results": {"notes": ["By Löwdin's projections, Cu's d orbitals hold 9.80 electrons, and dxy + dx²−y² − (dxz + dyz)/2 − dz² is −0.02, with z along the axis of Vzz. These counts move charge from anions to cations, so they compare only between sites with like neighbours, and to about 0.03 electron. A positive imbalance makes Vzz more positive, but uneven p orbitals, which aren't counted, often outweigh it.", "At Sr and Ca, a coarser mesh of k-points may change the gradient by up to a quarter, or by 0.04 × 10²¹ V/m² where it is small."]}, "run_times": {"this_property": ["r²SCAN single point with electric field gradients (9 atoms, 3,024 k-points): 13 s on 16 vCPUs (AMD EPYC).", "r²SCAN single point with electric field gradients (9 atoms, 1,296 k-points): 32 s on 4 vCPUs (AMD EPYC).", "r²SCAN single point (9 atoms, 637 k-points): 22 s on 4 vCPUs (AMD EPYC).", "Together these used 7.1 vCPU-minutes."]}}